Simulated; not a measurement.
{"formula": "ZnSiP2", "space_group": "I-42d", "property": "relaxed structure and ground state", "method": {"name": "r²SCAN", "program": "dft", "in_general": "The crystal is relaxed with density functional theory in a plane-wave PAW code, using r²SCAN, a meta-GGA functional, with spin. DFT starts from a learned potential's guess (PET-MAD or PET-OMat) where that lies near the starting structure, and from the starting structure too where the guess goes far. A few collinear magnetic orders are tried wherever a moment survives, and the relaxation keeps the starting symmetry unless such an order lowers it. All this is at 0 K, for perfectly ordered crystals, without zero-point energy, spin–orbit coupling, a Hubbard U or long-range dispersion forces."}, "structure": {"cell": {"a": 5.378, "c": 10.466}, "sites": [["Zn", "4a", 0, 0, 0], ["Si", "4b", 0, 0, 0.5], ["P", "8d", 0.2668, 0.25, 0.125]], "relaxed_in": "r²SCAN", "starting_structure": "a calculated one from the Open Quantum Materials Database", "before_relaxation": {"space_group": "I-42d", "cell": {"a": 5.412, "c": 10.493}, "sites": [["Zn", "4a", 0, 0, 0], ["Si", "4b", 0, 0, 0.5], ["P", "8d", 0.2675, 0.25, 0.125]]}}, "values": {"volume_Å3_per_atom": 18.92, "density_g_per_cm3": 3.41, "formation_energy_eV_per_atom": -0.404, "cohesive_energy_eV_per_atom": 3.63, "band_gap_eV": 1.55, "least_direct_gap_eV": 1.55, "magnetic_order": "none"}, "notes_on_the_results": {"notes": ["Relaxed ZnSiP₂: space group I-42d, 8 atoms in the primitive cell, 18.92 Å³ per atom, 3.41 g/cm³", "Neighbours: Zn has 4 P at 2.36 Å [ZnP₄ tetrahedron]. Si has 4 P at 2.26 Å [SiP₄ tetrahedron]. P has 2 Si at 2.26 Å and 2 Zn at 2.36 Å. The shortest Zn–Zn distance is 3.75 Å, Zn–Si 3.75 Å and Si–Si 3.75 Å.", "Formation energy: −0.404 eV per atom, from hcp Zn (space group P6_3/mmc), Si (space group Fd-3m) and black P (space group Cmce; measured enthalpies usually start from red P or else from white P, which lies higher).", "Magnetism: no moments survive from a start with parallel spins.", "Band gap (r²SCAN): 1.55 eV, direct, at Γ."]}, "run_times": {"this_calculation": ["r²SCAN single point, 2 runs (8 atoms): 5 s (245 k-points) and 6 s (75 k-points, spin-polarised) on 4 vCPUs (AMD EPYC).", "r²SCAN relaxation (8 atoms, 75 k-points, 4 steps): 7 s on 4 vCPUs (AMD EPYC).", "r²SCAN single point with band energies, 2 runs (8 atoms, 75 k-points): 5 s (bands at 11 k-points) and 8 s (bands at 61 k-points) on 4 vCPUs (AMD EPYC).", "Together these used 2.1 vCPU-minutes."]}}